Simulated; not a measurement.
{"formula": "Rb2MnSnS4", "space_group": "I-4", "property": "magnetic ordering temperature, exchange couplings and magnons", "method": {"name": "r²SCAN+rVV10 fit to collinear orders' energies, with a classical Monte Carlo", "program": "The DFT code and UppASD 6.0.2", "known_error": "On insulators in our tests, it came within a quarter of the measured ordering temperature for 8 of 17, and was mostly too high."}, "notes": ["The couplings are from the energies of collinear orders, with the relaxed crystal held. 12 runs were made, in cells of up to 32 atoms. The k-meshes have 12 to 27 points.", "The magnons are from linear spin-wave theory without anisotropy.", "The Curie–Weiss temperature is much rougher than an ordering temperature, and can have the wrong sign where couplings compete.", "A coupling's neighbours are the number of such pairs that an atom of its first site has, on average.", "With the same couplings, quantum spins S would have mean-field and Curie–Weiss temperatures (S + 1)/S times as large as these classical ones.", "For Cr, Mn, Fe and Ni, r²SCAN's couplings are about 1.2 to 2.2 times too strong (judging by Alaei et al., arXiv:2504.15764). Classical spins order too low, which partly hides that in the temperature.", "The values leave out spin–orbit coupling.", "The remaining notes are on the crystal's structure and ground state.", "Without a U, the gap in r²SCAN+rVV10 of a compound with moments on an open d shell can be several times too narrow.", "r²SCAN+rVV10 can choose the wrong magnetic order, or give one to a crystal that really has none."], "caution": "Some of these results are doubtful; see the notes after them.", "values": {"neel_temperature_K": 13, "mean_field_temperature_K": 24, "curie_weiss_temperature_K": -60, "model_keeps_the_order": true, "magnon_bandwidth_meV": 4.3, "fastest_magnon_speed_km_per_s": 2.8, "slowest_magnon_speed_km_per_s": 0.93, "mean_spins_with_what_they_induce_μB": {"Mn": 5.0}, "chief_couplings": [{"pair": "Mn–Mn", "distance_Å": 6.69, "neighbours": 8, "spins": "opposed", "J_meV": -1.36}, {"pair": "Mn–Mn", "distance_Å": 7.34, "neighbours": 4, "spins": "parallel", "J_meV": -1.16}]}, "structure": {"cell": {"a": 7.343, "c": 8.434}, "sites": [["Rb", "2a", 0, 0, 0], ["Rb", "2c", 0, 0.5, 0.25], ["Mn", "2b", 0, 0, 0.5], ["Sn", "2d", 0, 0.5, 0.75], ["S", "8g", 0.1534, 0.2602, 0.6086]], "relaxed_in": "r²SCAN+rVV10", "starting_structure": "a calculated one from the Alexandria database"}, "ground_state": {"method": "r²SCAN+rVV10", "program": "dft", "energy_above_hull_meV_per_atom": 21, "magnetic_order": "antiferromagnetic"}, "notes_on_the_results": {"notes": ["They are fitted to E = −Σ J e·e over pairs of unit vectors, so a positive J favours parallel spins. There are 3 couplings, out to 8.4 Å, which take in those of longer bonds. Of the couplings, 1 is too small to tell from none, and taken as none. The fit misses the energies by 0.11 meV per spin, where those energies span 11 meV per spin.", "All of one atom's couplings add up to: Mn +6.22 meV. In such a sum each counts as positive where it favours this order. In the model, parallel spins lie 11 meV per spin above this order, with the structure held.", "In the model this order is stable against every small turn, so no spiral, canting or other order lies lower.", "Couplings that oppose this order cancel 43% of those that favour it. The Monte Carlo's figure is sensitive to errors in that share."]}, "run_times": {"this_property": ["r²SCAN+rVV10 single point, 2 runs (16 atoms, 3×3×3 k-mesh, spin-polarised): 24 to 29 s each on 4 vCPUs (Intel Xeon).", "r²SCAN+rVV10 single point, 10 runs (spin-polarised): from 9 s (16 atoms, 24 k-points) to 23 s (32 atoms, 12 k-points) on 16 vCPUs (Intel Xeon), summing to 2.7 min.", "UppASD, classical Heisenberg Monte Carlo temperature scan with the model's ground state and spin waves (2 spins and 12 couplings per cell, supercells of some thousands of spins): 15 s on 16 vCPUs (AMD EPYC).", "Together these used 50 vCPU-minutes."]}}